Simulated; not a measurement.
{"series": "Permittivity and gap: rutile TiO₂ with 1 Al for Ti and 1 Ta for Ti in 8 formula units, in the lowest arrangement found, as a (hkl) film at +2% biaxial strain", "what_changes": "the film's plane", "about": "These values are gathered from the members' own records, and the series may have further members that aren't given here. A pair of members is compared in the methods that have both. The methods disagree on it if two put it in opposite orders, each by more than any stated margin, and it's otherwise too close to tell if one is within that margin. Signs are counted likewise. A percentage is null where the mean size is within the margin. Agreement between methods doesn't show that they're right.", "quantities": [{"quantity": "1000 over the static permittivity normal to the film", "methods_and_checks": ["DFT in VASP at 0 K, in small ordered cells, from structures that the learned potential PET-MAD proposed. Each functional has its own relaxations. A ferroelectric cell's permittivity is that of one frozen domain. So a dopant or strain that makes it more polar can lower it here, and yet raise it at room temperature, by bringing the Curie point nearer. No such permittivity has a check against measurements. Of the checks against measurements that bear on such cells, r²SCAN+rVV10 passed 1 and missed 4, as the members' records say. It missed the check of changes with doping and alloying. A doped cell is one arrangement in one shape of cell, either of which can decide the sign of a change. Undoped rutile TiO₂ is much too soft here. Its permittivity in r²SCAN+rVV10 is about 270 along a and 440 along c, against a measured 90 and 167 at room temperature, and 115 and 251 at 4 K (Samara and Peercy). So it probably turns polar too readily with strain or dopants. In PBEsol even the stress-free crystal distorts, by its vibration at (½, ½, ¼), which the real one doesn't."], "members": [{"note": "As the cell repeats, its added Al and Ta atoms form endless rows of sites under 4.7 Å apart. By formal charges, its ions' shifts give a polarisation in µC/cm² of 5.9 in r²SCAN+rVV10, 6.4 in PBEsol and 6.2 in the LDA. Its own record lists a doubt.", "r²SCAN+rVV10": 10.7, "PBEsol": 9.0, "LDA": 10.0}, {"note": "As the cell repeats, its added Al and Ta atoms form endless rows of sites under 4.7 Å apart. By formal charges, its ions' shifts give a polarisation in µC/cm² of 10.7 in r²SCAN+rVV10, 15.3 in PBEsol and 12.2 in the LDA. Its own record lists a doubt.", "r²SCAN+rVV10": 5.7, "PBEsol": 7.6, "LDA": 4.8}]}, {"quantity": "1000 over the mean static permittivity", "methods_and_checks": ["DFT in VASP at 0 K, in small ordered cells, from structures that the learned potential PET-MAD proposed. Each functional has its own relaxations. A ferroelectric cell's permittivity is that of one frozen domain. So a dopant or strain that makes it more polar can lower it here, and yet raise it at room temperature, by bringing the Curie point nearer. No such permittivity has a check against measurements. Of the checks against measurements that bear on such cells, r²SCAN+rVV10 passed 1 and missed 4, as the members' records say. It missed the check of changes with doping and alloying. A doped cell is one arrangement in one shape of cell, either of which can decide the sign of a change. Undoped rutile TiO₂ is much too soft here. Its permittivity in r²SCAN+rVV10 is about 270 along a and 440 along c, against a measured 90 and 167 at room temperature, and 115 and 251 at 4 K (Samara and Peercy). So it probably turns polar too readily with strain or dopants. In PBEsol even the stress-free crystal distorts, by its vibration at (½, ½, ¼), which the real one doesn't."], "members": [{"note": "As the cell repeats, its added Al and Ta atoms form endless rows of sites under 4.7 Å apart. By formal charges, its ions' shifts give a polarisation in µC/cm² of 5.9 in r²SCAN+rVV10, 6.4 in PBEsol and 6.2 in the LDA. Its own record lists a doubt.", "r²SCAN+rVV10": 8.1, "LDA": 8.7}, {"note": "As the cell repeats, its added Al and Ta atoms form endless rows of sites under 4.7 Å apart. By formal charges, its ions' shifts give a polarisation in µC/cm² of 10.7 in r²SCAN+rVV10, 15.3 in PBEsol and 12.2 in the LDA. Its own record lists a doubt.", "r²SCAN+rVV10": 3.9, "PBEsol": 6.0, "LDA": 4.6}]}, {"quantity": "the permittivity between fields of ±1 MV/cm normal to the film", "methods_and_checks": ["DFT in VASP at 0 K, in small ordered cells, from structures that the learned potential PET-MAD proposed. Each functional has its own relaxations. Of the checks against measurements that bear on such cells, r²SCAN+rVV10 passed none and missed 1, as the members' records say. A doped cell is one arrangement in one shape of cell, either of which can decide the sign of a change."], "members": [{"note": "As the cell repeats, its added Al and Ta atoms form endless rows of sites under 4.7 Å apart. Its own record lists a doubt.", "r²SCAN+rVV10": 93.3, "PBEsol": 111.0, "LDA": 98.8}, {"note": "As the cell repeats, its added Al and Ta atoms form endless rows of sites under 4.7 Å apart. The field switches it in every functional. Its own record lists a doubt.", "r²SCAN+rVV10": 162.0, "PBEsol": 179.0, "LDA": 153.0}]}, {"quantity": "the gap, in eV", "methods_and_checks": ["DFT in VASP at 0 K, in small ordered cells, from structures that the learned potential PET-MAD proposed. Each functional has its own relaxations, but for the hybrids and any G₀W₀, which are on the r²SCAN+rVV10 structures. Of the checks against measurements that bear on such cells, HSE06 passed 1 and missed none, as the members' records say. A doped cell is one arrangement in one shape of cell, either of which can decide the sign of a change."], "members": [{"note": "As the cell repeats, its added Al and Ta atoms form endless rows of sites under 4.7 Å apart. Its own record lists a doubt.", "r²SCAN+rVV10": 2.39, "PBEsol": 2.03, "LDA": 1.97, "HSE06": 3.58, "dielectric-dependent hybrid": 3.42}, {"note": "As the cell repeats, its added Al and Ta atoms form endless rows of sites under 4.7 Å apart. Its own record lists a doubt.", "r²SCAN+rVV10": 2.36, "PBEsol": 2.02, "LDA": 1.96, "HSE06": 3.54, "dielectric-dependent hybrid": 3.32}]}]}